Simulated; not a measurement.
{"formula": "YFeO3", "space_group": "Pnma", "property": "the optical frequencies, with the atoms that move in each", "method": {"name": "lattice dynamics at Γ, starting from the crystal as relaxed in LAK", "program": "VASP 6.6.1", "run_in": "LAK", "as_run": ["VASP calculated the vibrations at Γ from displacements in LAK, for the relaxed crystal, in its magnetic order."], "in_general": "The harmonic frequencies at the zone centre of the primitive cell are calculated in the ground state's own method and magnetic order, for a metal or an insulator. They leave out the longitudinal shift, anharmonicity and the rest of the zone, so they can't show that a crystal is stable. Against 15 or more crystals' measurements, r²SCAN's and HSE06's highest frequency was typically 2 or 3% off, more if soft. Our DFT code gives the force constants, or VASP the forces on displaced atoms, from which our own scripts take them. The scripts impose the crystal's symmetry and the acoustic sum rule, and find the modes."}, "notes": ["VASP calculated the vibrations at Γ from displacements in LAK, for the relaxed crystal, in its magnetic order."], "structure": {"cell": {"a": 5.65, "b": 7.671, "c": 5.322}, "sites": [["Y", "4c", 0.069, 0.25, 0.4819], ["Fe", "4a", 0, 0, 0], ["O", "4c", 0.4593, 0.25, 0.6119], ["O", "8d", 0.1953, 0.5574, 0.6931]], "relaxed_in": "LAK", "starting_structure": "a measured one from the Crystallography Open Database"}, "values": {"lowest_optical_vibration_at_Γ_in_cm⁻¹": 95, "highest_vibration_at_Γ_without_the_longitudinal_shift_in_cm⁻¹": 630}, "notes_on_the_results": {"notes": ["Optical vibrations at Γ in cm⁻¹, each with the element that has the largest share of its kinetic energy: 95 (66% Y), 120 (67% Y), 131 (62% Y), 144 (95% Y), 148 (95% Y), 157 (53% Fe), 158 (90% Y), 164 (44% Fe), 167 (60% Fe), 175 (68% Y), 175 (77% Y), 194 (89% Fe), 195 (46% Y), 206 (70% Fe), 211 (95% Y), 229 (58% O), 231 (57% O), 236 (65% Fe), 250 (77% Fe), 262 (80% O), 270 (77% O), 282 (68% Fe), 297 (51% Fe), 300 (74% Fe), 304 (87% Fe), 306 (59% O), 310 (95% O), 321 (90% O), 327 (87% O), 335 (94% O), 338 (99% O), 345 (94% O), 347 (82% O), 349 (43% O), 351 (97% O), 357 (61% Fe), 392 (100% O), 397 (100% O), 398 (98% O), 399 (81% O), 418 (97% O), 421 (82% O), 463 (100% O), 468 (96% O), 479 (98% O), 486 (100% O), 488 (99% O), 505 (98% O), 510 (98% O), 515 (97% O), 519 (98% O), 534 (84% O), 537 (100% O), 542 (97% O), 595 (95% O), 605 (100% O), 630 (100% O). In a polar crystal these are the transverse frequencies.", "Each element's frequency in cm⁻¹, if one of its atoms moved in every primitive cell, all in step, with the other atoms held, as a root mean square over sites and directions: Y 193, Fe 257 and O 418. The root mean square of all the frequencies at Γ, with the three acoustic ones as zero, is 354 cm⁻¹."]}, "run_times": {"this_calculation": ["VASP, LAK forces in one displaced cell for Γ phonons, 20 runs (20 atoms, 72 k-points, spin-polarised): 11 to 32 min each on 16 vCPUs, summing to 5.7 h."]}}